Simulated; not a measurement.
{"formula": "NH4SmHP3O10", "space_group": "P-1", "property": "Bader charges", "method": {"name": "r²SCAN+rVV10, with Bader's analysis of the density", "program": "our DFT code", "known_error": "In our tests on ten compounds of lanthanides with 4f in the core, our DFT code's charge on the lanthanide was 0.03 to 0.08 e higher than VASP's, and no other element's differed by more."}, "notes": ["Sites are numbered by element in the order of the structure's list, and are given only where an element's atoms differ by 0.05 e or more.", "A Bader charge is not an oxidation state: in a salt it's usually smaller, and in an alloy it also counts how the atoms share the space.", "Our own script averages the atoms' charges, and gives any maximum of the density on a bond between two like atoms of a non-metal or metalloid to those atoms.", "The remaining notes are on the crystal's structure and ground state.", "Sm is calculated as trivalent, with its 4f electrons held in the core, so their moment and levels are left out. Its PAW file is pslibrary's, regenerated with an added f projector that was set by agreement with VASP.", "Sm's empty 4f level may really lie below the conduction band, and narrow the gap.", "The gap in r²SCAN+rVV10 is usually too narrow, unless a real 4f level lies inside it."], "values": {"mean_charges_e": {"N": -1.16, "H": 0.54, "Sm": 2.35, "P": 3.87, "O": -1.55}, "charges_of_unlike_sites_e": {"H1": 0.48, "H2": 0.5, "H3": 0.5, "H4": 0.67, "H5": 0.54, "O1": -1.54, "O2": -1.55, "O3": -1.54, "O4": -1.55, "O5": -1.48, "O6": -1.61, "O7": -1.61, "O8": -1.53, "O9": -1.54, "O10": -1.56}, "mean_basin_volumes_Å3": {"N": 14.9, "H": 2.4, "Sm": 14.6, "P": 2.8, "O": 15.8}}, "structure": {"cell": {"a": 6.961, "b": 7.674, "c": 8.558, "alpha": 73.13, "beta": 73.71, "gamma": 82.53}, "sites": [["N", "2i", 0.1982, 0.2159, 0.0295], ["H", "2i", 0.106, 0.2478, 0.9499], ["H", "2i", 0.1486, 0.1047, 0.1274], ["H", "2i", 0.1955, 0.321, 0.0818], ["H", "2i", 0.3101, 0.6948, 0.0787], ["H", "2i", 0.3439, 0.194, 0.9609], ["Sm", "2i", 0.2283, 0.1308, 0.5072], ["P", "2i", 0.145, 0.5347, 0.6401], ["P", "2i", 0.3275, 0.806, 0.3416], ["P", "2i", 0.3278, 0.7266, 0.8139], ["O", "2i", 0.0436, 0.3486, 0.3358], ["O", "2i", 0.1331, 0.9265, 0.3698], ["O", "2i", 0.13, 0.3333, 0.6783], ["O", "2i", 0.1978, 0.8915, 0.7556], ["O", "2i", 0.2514, 0.6405, 0.0087], ["O", "2i", 0.2759, 0.5982, 0.4493], ["O", "2i", 0.2827, 0.5602, 0.7508], ["O", "2i", 0.4121, 0.7986, 0.1625], ["O", "2i", 0.4503, 0.2535, 0.2411], ["O", "2i", 0.4644, 0.8669, 0.4246]], "relaxed_in": "r²SCAN+rVV10", "starting_structure": "a measured one from the Crystallography Open Database"}, "ground_state": {"method": "r²SCAN+rVV10", "program": "our DFT code", "energy_above_hull_meV_per_atom": 0, "magnetic_order_without_4f_moments": "none"}, "run_times": {"this_property": ["Our DFT code, r²SCAN+rVV10 single point with Bader charges (40 atoms, 100 k-points): 44 s on 16 vCPUs (AMD EPYC)."]}}